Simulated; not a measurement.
{"formula": "SrCu2", "space_group": "C2/m", "property": "electric field gradients and quadrupole couplings", "method": {"name": "r²SCAN", "program": "dft", "known_error": "In our tests on 74 crystals, 83 quadrupole couplings of various elements lay typically 10% from the measured ones, and within 25% four times in five, though small ones can be far off."}, "notes": ["The gradients are for atoms at rest. Vzz is the tensor's principal value of largest size. A coupling is the size of eQVzz/h, for the isotope's tabulated quadrupole moment Q (Stone, IAEA, INDC(NDS)-0833, 2021). A site's number counts its element's sites in the structure's order."], "caution": "Some of these results are doubtful; see the notes after them.", "values": {"sites": {"Sr": {"Vzz_1e21_V_per_m2": 3.38, "asymmetry": 0.42, "isotope": "87Sr", "quadrupole_coupling_size_MHz": 25.0, "highest_NQR_line_MHz": 4.1}, "Cu1": {"Vzz_1e21_V_per_m2": 3.94, "asymmetry": 0.25, "Vzz_axis": "at 83° to its shortest bond (to Cu)", "isotope": "63Cu", "quadrupole_coupling_size_MHz": 21.0, "highest_NQR_line_MHz": 10.6}, "Cu2": {"Vzz_1e21_V_per_m2": 3.9, "asymmetry": 0.88, "Vzz_axis": "at 50° to its shortest bond (to Cu)", "isotope": "63Cu", "quadrupole_coupling_size_MHz": 20.8, "highest_NQR_line_MHz": 11.6}}}, "structure": {"cell": {"a": 11.063, "b": 4.111, "c": 7.238, "beta": 128.28}, "sites": [["Sr", "4i", 0.062, 0, 0.2929], ["Cu", "4i", 0.2732, 0, 0.9091], ["Cu", "4i", 0.3615, 0, 0.3141]], "relaxed_in": "r²SCAN", "starting_structure": "a calculated one from the Alexandria database"}, "ground_state": {"method": "r²SCAN", "program": "dft", "energy_above_hull_meV_per_atom": 62, "magnetic_order": "none"}, "notes_on_the_results": {"notes": ["By Löwdin's projections, Cu1's d orbitals hold 9.80 electrons, and dxy + dx²−y² − (dxz + dyz)/2 − dz² is −0.01, with z along the axis of Vzz; Cu2's d orbitals hold 9.78 electrons, and dxy + dx²−y² − (dxz + dyz)/2 − dz² is 0.00, with z along the axis of Vzz. These counts move charge from anions to cations, so they compare only between sites with like neighbours, and to about 0.03 electron. A positive imbalance makes Vzz more positive, but uneven p orbitals, which aren't counted, often outweigh it.", "At Sr, a coarser mesh of k-points may change the gradient by up to a quarter, or by 0.04 × 10²¹ V/m² where it is small.", "Where the asymmetry is near 1, Vzz's sign and axis say little.", "The remaining notes are on the crystal's structure and ground state.", "Another structure of this formula, one from Alexandria in space group P6/mmm, lies 27 meV per atom below the crystal."]}, "run_times": {"this_property": ["r²SCAN single point with electric field gradients, 2 runs (6 atoms): 15 s (1,512 k-points) and 43 s (3,200 k-points) on 16 vCPUs.", "r²SCAN single point (6 atoms, 672 k-points): 98 s on 4 vCPUs (Intel Xeon).", "Together these used 22 vCPU-minutes."]}}